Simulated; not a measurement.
{"material": "amorphous SiO₂/largely crystalline HfO₂ with an oxide layer of 75% Ba and 25% Lu", "family": "dipole layers between amorphous silica and largely crystalline hafnia", "design": {"dopant": "Ba", "codopant": "Lu", "share": 25}, "added_cations_1e14_per_cm2": {"Ba": 5.44, "Lu": 1.81}, "method": "Learned potentials made this structure. NEP89 quenched the two films, and PET-MAD relaxed them, and then, with every mass set to 25 u, melted the middle of the stack at 5000 K, held it at 3200 K for 4.5 ps, cooled it to 1400 K in 9 ps and then to 100 K, and relaxed it. r²SCAN at 500 eV (PAW, Γ point, dipole correction) then relaxed it for up to 12 steps, towards 0.12 eV/Å. Atoms tagged 0 stayed where the potentials put them, and those tagged 2 moved as one body. The undoped stacks' and crystalline oxides' values were calculated beforehand in the DFT code, with the same PAW files. A threshold shift is the vacuum step of a blank, which is the same stack with a layer of HfO₂, less this stack's.", "check_against_measurements": "This method missed its check: for six elements, differences between mean shifts were 0.32 V off, where 0.25 was allowed and predicting no change gives 0.44. That supports a large change's direction, and not its size. The other quantities are unchecked. No measured shift was compared for Ba. No measured shift was compared for Lu.", "limits": "There is no silicon channel, gate metal or fixed charge, and the layer was put at the interface by hand. The potentials have no explicit long-range electrostatics. PET-MAD's energies favour large dipoles more than r²SCAN's do, so it probably exaggerates differences between layers. The slab's free faces can set its gap. The melt's height is fixed by an assumed volume for each oxide, which the added thickness mostly repeats.", "note": "This is one small glass. Its step scatters from glass to glass by 0.6 to 1.2 V, depending on the layer, so only the mean of many is a prediction. A state's shares are as the DFT code divides it among the atoms, and another division would give other shares.", "zero_of_the_shifts": "The blank only adds HfO₂ to HfO₂, which should shift nothing, yet its vacuum step lies 0.26 ± 0.05 V from that of the stack with no layer, for an unknown cause. So the zero of these shifts is unsure by about that much, and those from the blank were mostly more negative than the measured ones.", "threshold_shift_of_all_cells_V": {"mean": -1.091, "standard_error": 0.083, "cells": 128, "mean_from_the_stack_with_no_layer": -0.827}, "r2SCAN": {"vacuum_step_hafnia_less_silica_eV": -0.304, "slab_gap_eV": 4.178, "highest_filled_state_shares": {"Si": 0.02, "O": 0.93, "Hf": 0.01, "Ba": 0.03, "Lu": 0.01}, "lowest_empty_state_shares": {"Si": 0.11, "O": 0.67, "Hf": 0.09, "Ba": 0.1, "Lu": 0.02}, "threshold_shift_V": -1.169, "largest_force_left_eV_per_angstrom": 0.074, "dopants": {"Ba": {"effective_coordination_number": 4.97, "oxygen_bond_angstrom": 2.663, "share_of_its_oxygens_on_Si": 0.72, "share_of_its_oxygens_on_Hf": 0.48}, "Lu": {"effective_coordination_number": 5.28, "oxygen_bond_angstrom": 2.169, "share_of_its_oxygens_on_Si": 0.55, "share_of_its_oxygens_on_Hf": 0.64}}, "Si_O_Si_bridges": 39, "oxygens_on_one_Si": 18, "O_O_bonds": 0}, "structure_from_the_learned_potentials": {"cell_angstrom": [10.5, 10.5, 29.0], "elements": "Si Si O O O O O Si O O Si O O O Si O O O Si O O Si Si O O O O Si O O O O Si O Si O Si O Si O O O O O Si O Si Si Si O O Si Si O O O O O O Si O O O O O Si O Si Si O Si O O O O Hf O Hf Hf Hf O O O O O O Hf Hf Hf O O O Hf Hf Hf O O O O O Hf O O O O Hf Hf O O Hf O Hf O O O Hf Hf O O O Hf Hf O O Hf O Hf Hf O Hf O Hf O O O O O O O O O O O O Ba Ba O Lu O Ba O O O O O Ba Ba Lu O Ba O", "tags": "00011101010000001100100100011011000111101101111110000000010110110001011022212212211211211212211211212222111122221212121212111122212211111111222211111111111111111", "positions_angstrom": [[7.484, 8.54, 5.967], [7.099, 0.85, 5.956], [1.597, 6.34, 5.625], [3.044, 8.926, 16.453], [4.75, 4.903, 11.65], [8.467, 6.171, 14.505], [4.735, 9.194, 8.634], [1.837, 8.133, 11.235], [6.748, 2.186, 5.09], [8.311, 9.863, 11.444], [2.865, 2.581, 6.092], [6.34, 3.605, 7.2], [8.898, 7.745, 6.014], [1.711, 3.65, 5.656], [1.023, 4.974, 6.267], [5.766, 0.5, 6.856], [2.709, 0.728, 14.448], [7.719, 4.845, 12.413], [5.43, 6.338, 5.731], [4.28, 2.982, 5.452], [0.518, 1.234, 11.003], [6.027, 9.98, 8.106], [9.657, 0.68, 7.786], [9.515, 3.327, 10.981], [5.428, 6.012, 7.346], [2.886, 7.628, 7.582], [1.308, 4.886, 7.869], [7.072, 5.558, 13.827], [9.239, 5.712, 10.243], [9.919, 5.189, 6.075], [6.819, 10.366, 9.457], [0.416, 7.723, 10.495], [6.574, 5.019, 7.983], [10.076, 2.051, 8.58], [5.82, 3.424, 5.659], [1.521, 3.254, 9.852], [8.201, 9.594, 9.894], [4.194, 0.607, 17.901], [2.746, 2.234, 14.935], [6.456, 7.503, 5.301], [4.816, 2.494, 10.418], [8.338, 7.962, 9.7], [7.07, 8.876, 7.515], [1.405, 9.152, 12.408], [4.863, 4.059, 10.295], [6.251, 4.804, 9.547], [9.15, 4.8, 11.569], [5.633, 0.658, 17.019], [9.849, 5.314, 14.244], [3.097, 2.569, 7.692], [2.08, 8.963, 5.496], [1.762, 10.338, 6.326], [2.645, 7.499, 5.977], [8.332, 1.097, 6.976], [2.472, 10.2, 7.77], [7.482, 9.965, 5.156], [10.321, 6.966, 8.025], [2.666, 8.947, 10.036], [4.007, 6.961, 5.288], [9.749, 7.102, 9.589], [2.846, 7.019, 11.714], [2.395, 1.121, 5.572], [9.428, 10.088, 8.939], [3.667, 4.623, 9.244], [0.201, 0.15, 6.656], [9.241, 6.435, 6.904], [7.943, 5.784, 7.596], [0.106, 2.468, 10.086], [3.154, 8.936, 8.504], [10.249, 5.384, 12.653], [2.41, 3.845, 8.621], [5.884, 4.93, 5.003], [5.792, 4.139, 21.98], [5.794, 7.639, 21.974], [8.319, 0.645, 22.174], [8.337, 5.996, 18.698], [8.316, 7.644, 22.171], [4.535, 0.639, 23.558], [8.1, 9.27, 18.781], [9.785, 4.141, 23.569], [3.065, 7.636, 22.165], [1.644, 4.363, 18.097], [1.682, 7.553, 18.302], [0.545, 0.652, 21.976], [7.02, 2.621, 20.176], [9.741, 5.919, 20.134], [4.537, 4.137, 23.563], [5.364, 4.027, 16.664], [2.861, 9.438, 18.271], [5.825, 2.391, 23.937], [4.184, 8.036, 18.803], [0.541, 4.139, 21.986], [9.785, 7.642, 23.558], [5.699, 7.509, 19.905], [5.759, 4.145, 19.89], [3.386, 2.385, 23.992], [9.718, 9.356, 20.161], [8.912, 0.599, 18.621], [0.577, 9.394, 23.92], [6.597, 10.005, 17.662], [1.954, 9.39, 22.453], [0.543, 7.638, 21.976], [3.069, 0.642, 22.167], [3.386, 9.387, 23.978], [7.034, 5.845, 20.325], [0.202, 0.646, 19.86], [0.465, 4.207, 19.847], [9.618, 0.295, 14.077], [8.636, 5.897, 23.991], [9.789, 0.643, 23.561], [5.796, 0.649, 21.978], [1.95, 2.389, 22.466], [6.892, 7.415, 18.256], [5.825, 9.39, 23.925], [9.763, 2.546, 19.856], [7.201, 5.892, 22.463], [8.247, 2.514, 18.424], [8.317, 4.142, 22.183], [3.991, 2.785, 15.918], [3.387, 5.892, 23.989], [0.075, 3.748, 16.383], [7.204, 9.394, 22.461], [1.381, 0.463, 18.202], [1.765, 9.377, 20.269], [3.018, 6.023, 18.526], [1.769, 2.444, 20.177], [4.534, 7.636, 23.553], [1.949, 5.886, 22.465], [8.638, 9.392, 23.989], [0.393, 7.696, 19.868], [0.576, 5.894, 23.937], [7.201, 2.393, 22.468], [9.244, 2.32, 16.695], [9.398, 7.698, 18.273], [6.918, 9.137, 20.337], [1.788, 5.863, 20.301], [2.599, 3.193, 13.665], [5.619, 0.294, 15.467], [4.21, 5.677, 16.844], [9.527, 3.768, 14.618], [8.638, 2.392, 23.997], [5.825, 5.89, 23.93], [0.577, 2.389, 23.94], [3.066, 4.138, 22.18], [5.474, 7.155, 11.013], [3.205, 5.538, 13.676], [6.02, 6.737, 13.562], [10.156, 10.31, 12.232], [6.418, 2.117, 17.218], [5.407, 8.193, 15.89], [6.902, 4.483, 18.111], [6.395, 4.494, 14.912], [1.559, 2.436, 16.123], [4.4, 3.56, 18.561], [0.521, 5.604, 15.319], [7.736, 1.75, 14.554], [0.857, 9.826, 15.513], [2.725, 2.302, 18.122], [4.48, 5.812, 19.933], [3.101, 1.315, 11.795], [9.518, 4.409, 18.089]]}, "structure_after_r2SCAN": {"cell_angstrom": [10.5, 10.5, 29.0], "elements": "Si Si O O O O O Si O O Si O O O Si O O O Si O O Si Si O O O O Si O O O O Si O Si O Si O Si O O O O O Si O Si Si Si O O Si Si O O O O O O Si O O O O O Si O Si Si O Si O O O O Hf O Hf Hf Hf O O O O O O Hf Hf Hf O O O Hf Hf Hf O O O O O Hf O O O O Hf Hf O O Hf O Hf O O O Hf Hf O O O Hf Hf O O Hf O Hf Hf O Hf O Hf O O O O O O O O O O O O Ba Ba O Lu O Ba O O O O O Ba Ba Lu O Ba O", "tags": "00011101010000001100100100011011000111101101111110000000010110110001011022212212211211211212211211212222111122221212121212111122212211111111222211111111111111111", "positions_angstrom": [[7.484, 8.54, 5.967], [7.099, 0.85, 5.956], [1.597, 6.34, 5.625], [3.687, 8.447, 16.156], [4.891, 4.75, 11.653], [8.88, 5.829, 14.462], [4.735, 9.194, 8.634], [2.024, 7.955, 11.219], [6.748, 2.186, 5.09], [8.379, 9.907, 11.453], [2.865, 2.581, 6.092], [6.34, 3.605, 7.2], [8.898, 7.745, 6.014], [1.711, 3.65, 5.656], [1.023, 4.974, 6.267], [5.766, 0.5, 6.856], [3.496, 0.521, 14.057], [8.014, 4.713, 12.269], [5.43, 6.338, 5.731], [4.28, 2.982, 5.452], [0.671, 1.028, 10.872], [6.027, 9.98, 8.106], [9.657, 0.68, 7.786], [9.693, 3.182, 10.962], [5.428, 6.012, 7.346], [2.886, 7.628, 7.582], [1.308, 4.886, 7.869], [7.483, 5.255, 13.745], [9.461, 5.628, 10.178], [9.919, 5.189, 6.075], [6.827, 10.326, 9.468], [0.462, 7.755, 10.566], [6.574, 5.019, 7.983], [10.076, 2.051, 8.58], [5.82, 3.424, 5.659], [1.609, 3.177, 9.84], [8.218, 9.583, 9.916], [5.018, 0.068, 17.696], [3.447, 1.948, 14.751], [6.456, 7.503, 5.301], [4.947, 2.432, 10.233], [8.407, 7.93, 9.772], [7.07, 8.876, 7.515], [1.744, 8.922, 12.467], [4.934, 4.0, 10.25], [6.299, 4.804, 9.54], [9.442, 4.684, 11.485], [6.456, 0.164, 16.847], [10.272, 4.994, 14.147], [3.097, 2.569, 7.692], [2.08, 8.963, 5.496], [1.762, 10.338, 6.326], [2.645, 7.499, 5.977], [8.332, 1.097, 6.976], [2.472, 10.2, 7.77], [7.482, 9.965, 5.156], [10.321, 6.966, 8.025], [2.685, 8.9, 10.026], [4.007, 6.961, 5.288], [9.828, 7.088, 9.606], [3.01, 6.777, 11.526], [2.395, 1.121, 5.572], [9.415, 10.057, 8.91], [3.709, 4.606, 9.245], [0.201, 0.15, 6.656], [9.241, 6.435, 6.904], [7.943, 5.784, 7.596], [0.237, 2.324, 10.058], [3.154, 8.936, 8.504], [10.576, 5.221, 12.543], [2.441, 3.847, 8.62], [5.884, 4.93, 5.003], [6.705, 3.586, 21.739], [6.708, 7.087, 21.732], [9.233, 0.093, 21.933], [9.191, 5.458, 18.451], [9.23, 7.091, 21.93], [5.449, 0.086, 23.316], [8.988, 8.739, 18.545], [10.698, 3.589, 23.328], [3.979, 7.083, 21.923], [2.47, 3.838, 17.875], [2.56, 6.981, 18.105], [1.458, 0.099, 21.735], [7.89, 2.099, 19.896], [10.613, 5.35, 19.873], [5.45, 3.584, 23.322], [6.105, 3.562, 16.498], [3.643, 8.884, 18.0], [6.739, 1.838, 23.696], [5.085, 7.584, 18.518], [1.454, 3.586, 21.745], [10.699, 7.09, 23.317], [6.568, 7.011, 19.659], [6.628, 3.636, 19.66], [4.299, 1.832, 23.751], [10.582, 8.816, 19.937], [9.852, 0.048, 18.332], [1.49, 8.841, 23.679], [7.48, 9.566, 17.484], [2.867, 8.837, 22.212], [1.457, 7.085, 21.734], [3.983, 0.089, 21.926], [4.3, 8.834, 23.737], [7.921, 5.324, 20.084], [1.082, 0.101, 19.638], [1.322, 3.644, 19.616], [10.13, -0.026, 13.863], [9.549, 5.344, 23.75], [10.702, 0.09, 23.319], [6.71, 0.096, 21.737], [2.863, 1.836, 22.225], [7.764, 6.916, 18.019], [6.738, 8.837, 23.684], [10.623, 1.989, 19.605], [8.115, 5.339, 22.221], [9.097, 1.918, 18.174], [9.23, 3.59, 21.942], [4.69, 2.337, 15.77], [4.3, 5.339, 23.747], [0.735, 3.236, 16.074], [8.117, 8.841, 22.22], [2.228, -0.052, 17.969], [2.628, 8.831, 20.019], [3.857, 5.447, 18.35], [2.634, 1.891, 19.946], [5.448, 7.084, 23.311], [2.862, 5.334, 22.224], [9.552, 8.84, 23.748], [1.249, 7.146, 19.642], [1.489, 5.341, 23.696], [8.115, 1.84, 22.227], [9.967, 1.788, 16.36], [10.275, 7.151, 18.055], [7.82, 8.605, 20.103], [2.659, 5.293, 20.093], [3.071, 3.072, 13.682], [6.382, -0.215, 15.3], [4.964, 5.202, 16.63], [10.021, 3.416, 14.405], [9.551, 1.839, 23.755], [6.738, 5.338, 23.688], [1.491, 1.836, 23.698], [3.979, 3.585, 21.939], [5.711, 6.997, 11.095], [3.505, 5.473, 13.736], [6.404, 6.42, 13.561], [10.421, 9.93, 12.01], [7.182, 1.649, 17.003], [6.188, 7.722, 15.844], [7.677, 4.029, 17.852], [6.954, 4.045, 14.702], [2.249, 1.902, 15.936], [5.182, 3.083, 18.393], [0.995, 5.238, 15.169], [8.184, 1.37, 14.215], [1.582, 9.725, 15.238], [3.536, 1.775, 17.888], [5.372, 5.325, 19.706], [3.281, 1.212, 11.594], [10.308, 3.822, 17.834]]}, "run_times": ["melt and quench of 2 cells with the learned potential PET-MAD, 64 runs (161 atoms): 1,954 to 5,116 s each on 4 vCPUs (AMD EPYC, Intel Xeon).", "r²SCAN relaxation, 128 runs (161 atoms): 110 to 1,022 s each on 16 vCPUs (AMD EPYC, Intel Xeon).", "HSE06 single point, 4 runs (161 atoms): 421 to 685 s each on 16 vCPUs (AMD EPYC, Intel Xeon)."]}